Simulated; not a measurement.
{"material": "LaPd₃ on AlN(0001)", "family": "contacts to nitride semiconductors", "design": {"semiconductor": "AlN", "face": "(0001)", "contact": "LaPd3"}, "name": "LaPd₃ on AlN(0001)", "semiconductor": "AlN", "semiconductor_face": "(0001)", "contact": "LaPd3", "contact_structure": "relaxed from COD 1523422", "contact_space_group": "Pm-3m", "spin": "none, so any magnetic order is left out", "terminating_element": null, "segregated_element": null, "method": "Periodic cells of alternating semiconductor and contact, each with two interfaces and its own orientation of the contact, which takes the strain. The learned potential PET-MAD chose each cell's endings and arrangement. Our DFT code then relaxed all but the semiconductor's middle in r²SCAN (PAW, 480 eV). A barrier joins r²SCAN's Fermi level to the bulk's HSE06 band edges through the electrostatic potential in that middle, with spin–orbit coupling in the valence edge. It is the named face's, and the interface energy is the mean of that face's and the opposite one's. The interface energy is against the bulk semiconductor and the strained contact, whose strain energy is the learned potential's, at the chemical potentials given, which are in the middle of any range that is left free, and against the pure element for any added atoms. That with no reservoir has each cell at the potentials that favour it least, of those that the two crystals allow. A relaxation has settled once its forces are under 0.12 eV/Å and the next step promises under 0.03 eV, or once they are under 0.35 eV/Å and two steps have gained under 0.03 eV.", "check_against_measurements": {"summary": "This method failed its comparison with measurements on such contacts. Against published electron barriers of 13 contacts on GaN and AlN, it was 1.16 eV off (root mean square), though studies of n-type and p-type layers differ by more than that among themselves. Within one study, the difference between two contacts was 1.00 eV off, which is worse than the 0.42 eV of predicting none. AlGaN₂, BN, most compounds and interface energies are unchecked. That comparison came before the search was made to favour stoichiometric faces, and a rerun of most of its cases was still worse than predicting none. The calculated gaps of GaN and AlN are 3.15 and 5.61 eV, against a measured 3.43 (Liu et al., MRS Proceedings) and 6.02 (Physical Review B 82, 075208, 2010). So these values are this method's, and aren't known to be a real contact's.", "properties": {}}, "notes": ["with one cell, the barrier is that of the arrangement found, and another search could give a different one", "on this polar face the barrier is rough, as the potential's slope in the semiconductor's middle is followed in a straight line to the face", "every interface is clean and at 0 K; the search lets the outer 3 to 4 Å of each crystal mix, which for a reactive metal can take up most or all of the contact, as that may be only 11 Å thick", "the search is short and can miss the lowest arrangement, and the barriers have no image lowering or band bending", "the k-mesh is shifted to leave out the zone's centre, so states at a band's very edge aren't sampled; a negative barrier means that the Fermi level lies in the band, and its size is rough", "VASP supplied the band edges' small steps from the k-mesh to the true extrema, and the spin–orbit shift", "in choosing the cells, any more or less N than a stoichiometric face has was priced at whichever end of the semiconductor's range of chemical potentials favours it least", "the search could add or remove outer atoms, so the element that meets the contact needn't be the one that usually ends this face"], "electron_barrier_eV": 2.73, "hole_barrier_eV": 2.88, "hse06_band_gap_eV": 5.61, "interface_energy_J_per_m2": 1.73, "interface_energy_with_no_reservoir_J_per_m2": 2.39, "values_are": "means over the cells", "cells_without_a_result": 0, "barrier_standard_error_eV": 0.27, "barrier_standard_error_is": "from the 0.27 eV by which such a contact's cells usually scatter", "chemical_potentials_against_the_elements_eV": {"Al": -1.63, "N": -1.63, "La": -1.66, "Pd": -0.55}, "cells": [{"contact_face": "(111)", "contact_strains_percent": [4.6, 4.6], "area_angstrom2": 33.4, "formula": "Al36La7N36Pd16", "electron_barrier_eV": 2.73, "hole_barrier_eV": 2.88, "interface_energy_J_per_m2": 1.73, "rough_electron_barrier_at_the_opposite_face_eV": 2.49, "k_mesh": [6, 6, 1], "largest_force_eV_per_angstrom": 0.02, "relaxation_settled": true, "thickest_mixed_layer_angstrom": 0.0, "contact_atoms": 23, "contact_atoms_over_3.6_angstrom_from_the_semiconductors": 16, "structure_from_the_learned_potential": {"lattice_angstrom": [[6.212, 0.0, 0.0], [-3.106, 5.38, 0.0], [0.758, 2.226, 36.735]], "species": ["La", "Pd", "Pd", "Pd", "Pd", "La", "La", "N", "N", "N", "N", "Al", "Al", "Al", "Al", "N", "N", "N", "N", "Al", "Al", "Al", "Al", "N", "N", "N", "N", "Al", "Al", "Al", "Al", "N", "N", "N", "N", "Al", "Al", "Al", "Al", "N", "N", "N", "N", "Al", "Al", "Al", "Al", "N", "N", "N", "N", "Al", "Al", "Al", "Al", "N", "N", "N", "N", "Al", "Al", "Al", "Al", "N", "N", "N", "N", "Al", "Al", "Al", "Al", "N", "N", "N", "N", "Al", "Al", "Al", "Al", "Pd", "Pd", "Pd", "La", "Pd", "Pd", "Pd", "La", "Pd", "La", "Pd", "Pd", "Pd", "La", "Pd", "Pd"], "cartesian_positions_angstrom": [[0.832, 0.466, -14.802], [-1.094, 2.948, -14.824], [2.3, 3.212, -14.706], [3.949, 0.379, -14.701], [2.661, 5.151, -12.422], [3.419, 1.976, -12.373], [0.181, 3.683, -12.244], [3.112, 0.008, -10.345], [1.567, 2.686, -10.345], [-1.553, 2.688, -10.338], [3.1, 5.373, -10.291], [-1.573, 4.499, -9.701], [0.006, 1.763, -9.7], [1.581, 4.496, -9.655], [3.086, 1.777, -9.574], [-1.552, 4.484, -7.8], [0.002, 1.791, -7.8], [1.552, 4.481, -7.775], [3.105, 1.791, -7.736], [0.003, 0.0, -7.174], [-1.541, 2.696, -7.17], [1.541, 2.691, -7.158], [-0.004, 5.366, -7.158], [0.001, -0.001, -5.283], [-1.55, 2.69, -5.281], [3.105, -0.004, -5.275], [1.55, 2.689, -5.275], [1.554, 4.482, -4.674], [3.106, 1.793, -4.678], [-1.554, 4.482, -4.673], [-0.001, 1.791, -4.673], [1.553, 4.483, -2.781], [3.106, 1.793, -2.781], [-1.553, 4.483, -2.781], [0.0, 1.793, -2.781], [0.0, 0.0, -2.193], [-1.553, 2.69, -2.193], [3.106, 0.0, -2.193], [1.553, 2.69, -2.193], [0.0, 0.0, -0.294], [-1.553, 2.69, -0.294], [3.106, 0.0, -0.294], [1.553, 2.69, -0.294], [1.553, 4.483, 0.294], [3.106, 1.793, 0.294], [-1.553, 4.483, 0.294], [0.0, 1.793, 0.294], [1.553, 4.483, 2.193], [3.106, 1.793, 2.193], [-1.553, 4.483, 2.193], [0.0, 1.793, 2.193], [0.0, 0.0, 2.781], [-1.553, 2.69, 2.781], [3.106, 0.0, 2.781], [1.553, 2.69, 2.781], [0.004, -0.002, 4.686], [-1.553, 2.694, 4.686], [3.102, -0.002, 4.686], [1.553, 2.69, 4.7], [1.553, 4.494, 5.258], [3.115, 1.788, 5.258], [-1.553, 4.483, 5.277], [-0.009, 1.788, 5.258], [1.553, 4.502, 7.168], [3.122, 1.786, 7.169], [-0.015, 1.785, 7.168], [-1.553, 4.484, 7.211], [1.553, 2.691, 7.648], [6.208, 0.004, 7.77], [4.659, 2.687, 7.77], [3.11, 0.004, 7.77], [1.552, 2.69, 9.507], [6.193, 0.011, 9.733], [4.658, 2.669, 9.734], [3.124, 0.011, 9.733], [0.085, 1.843, 10.238], [1.552, 4.383, 10.24], [3.018, 1.843, 10.238], [-1.554, 4.483, 10.395], [1.548, 0.882, 12.481], [-0.014, 3.59, 12.479], [3.102, 3.586, 12.478], [4.657, 0.893, 12.898], [-0.044, 5.351, 14.992], [-3.053, 5.327, 14.972], [-1.568, 2.752, 14.975], [1.539, 2.678, 14.928], [3.089, 1.812, 17.288], [-1.546, 4.478, 17.378], [-0.025, 1.771, 17.26], [1.568, 4.447, 17.289], [0.056, 3.495, 19.611], [4.607, 0.86, 19.606], [3.151, 3.603, 19.704], [1.51, 0.974, 19.612]]}, "structure_relaxed_in_r2scan": {"lattice_angstrom": [[6.212, 0.0, 0.0], [-3.106, 5.38, 0.0], [0.804, 2.269, 36.876]], "species": ["La", "Pd", "Pd", "Pd", "Pd", "La", "La", "N", "N", "N", "N", "Al", "Al", "Al", "Al", "N", "N", "N", "N", "Al", "Al", "Al", "Al", "N", "N", "N", "N", "Al", "Al", "Al", "Al", "N", "N", "N", "N", "Al", "Al", "Al", "Al", "N", "N", "N", "N", "Al", "Al", "Al", "Al", "N", "N", "N", "N", "Al", "Al", "Al", "Al", "N", "N", "N", "N", "Al", "Al", "Al", "Al", "N", "N", "N", "N", "Al", "Al", "Al", "Al", "N", "N", "N", "N", "Al", "Al", "Al", "Al", "Pd", "Pd", "Pd", "La", "Pd", "Pd", "Pd", "La", "Pd", "La", "Pd", "Pd", "Pd", "La", "Pd", "Pd"], "cartesian_positions_angstrom": [[0.771, 0.425, -14.932], [-1.068, 2.952, -14.868], [2.297, 3.143, -14.775], [3.888, 0.395, -14.771], [2.666, 5.148, -12.4], [3.499, 2.019, -12.416], [0.277, 3.742, -12.301], [3.114, 0.008, -10.305], [1.566, 2.692, -10.306], [-1.553, 2.69, -10.308], [3.1, 5.376, -10.252], [-1.568, 4.499, -9.706], [0.007, 1.772, -9.706], [1.58, 4.498, -9.648], [3.083, 1.779, -9.583], [-1.552, 4.484, -7.779], [0.002, 1.794, -7.779], [1.551, 4.482, -7.752], [3.106, 1.793, -7.726], [0.004, 0.003, -7.18], [-1.541, 2.697, -7.177], [1.542, 2.692, -7.165], [-0.004, 5.369, -7.165], [0.001, 0.001, -5.275], [-1.55, 2.692, -5.274], [3.105, -0.002, -5.268], [1.551, 2.69, -5.268], [1.554, 4.484, -4.681], [3.107, 1.794, -4.683], [-1.554, 4.483, -4.679], [-0.001, 1.792, -4.679], [1.553, 4.483, -2.781], [3.106, 1.793, -2.781], [-1.553, 4.483, -2.781], [0.0, 1.793, -2.781], [0.0, 0.0, -2.193], [-1.553, 2.69, -2.193], [3.106, 0.0, -2.193], [1.553, 2.69, -2.193], [0.0, 0.0, -0.294], [-1.553, 2.69, -0.294], [3.106, 0.0, -0.294], [1.553, 2.69, -0.294], [1.553, 4.483, 0.294], [3.106, 1.793, 0.294], [-1.553, 4.483, 0.294], [0.0, 1.793, 0.294], [1.553, 4.483, 2.193], [3.106, 1.793, 2.193], [-1.553, 4.483, 2.193], [0.0, 1.793, 2.193], [0.0, 0.0, 2.781], [-1.553, 2.69, 2.781], [3.106, 0.0, 2.781], [1.553, 2.69, 2.781], [0.002, -0.001, 4.678], [-1.554, 2.693, 4.678], [3.102, -0.002, 4.678], [1.552, 2.69, 4.688], [1.552, 4.492, 5.268], [3.112, 1.789, 5.266], [-1.555, 4.484, 5.284], [-0.008, 1.789, 5.268], [1.553, 4.497, 7.165], [3.116, 1.786, 7.161], [-0.013, 1.786, 7.165], [-1.556, 4.484, 7.196], [1.552, 2.689, 7.684], [6.208, 0.002, 7.794], [4.657, 2.687, 7.785], [3.107, 0.002, 7.786], [1.554, 2.687, 9.538], [6.196, 0.008, 9.728], [4.657, 2.675, 9.706], [3.118, 0.008, 9.709], [0.072, 1.843, 10.268], [1.546, 4.393, 10.268], [3.034, 1.835, 10.265], [-1.548, 4.479, 10.426], [1.575, 0.848, 12.536], [-0.032, 3.594, 12.524], [3.15, 3.575, 12.534], [4.68, 0.873, 12.963], [-0.034, 5.348, 15.045], [-3.045, 5.326, 15.034], [-1.558, 2.728, 15.037], [1.549, 2.675, 14.96], [3.092, 1.805, 17.344], [-1.541, 4.467, 17.4], [-0.004, 1.769, 17.323], [1.575, 4.454, 17.34], [0.04, 3.522, 19.662], [4.628, 0.869, 19.671], [3.143, 3.594, 19.734], [1.526, 0.937, 19.665]]}}], "notes_on_the_results": {"notes": ["the search could add or remove atoms at the chemical potentials given, as if from a reservoir, and the interface energy includes what that gained; had the two crystals been their only source, with pure elements left over, the same cells would give 2.39 J/m², or less if those elements reacted in turn"]}, "run_times": ["structure search with the learned potential PET-MAD (95 atoms): 471 s on 16 vCPUs (AMD EPYC).", "r²SCAN relaxation in our DFT code (95 atoms): 265 s on 16 vCPUs (AMD EPYC).", "r²SCAN single point in our DFT code (95 atoms): 214 s on 16 vCPUs (AMD EPYC)."]}